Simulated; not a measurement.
{"formula": "C28H20CoN8O12", "space_group": "C2", "property": "surface energy and band edges", "of": {"face": "(1 1 -1)", "terminations": ["half a plane of O, with H at 0.18 Å and 2 C at 0.45 Å beneath it as cut", "half a plane of O, with CN at 0.23 Å beneath it as cut"]}, "method": {"name": "r²SCAN+rVV10 on a slab", "program": "dft"}, "notes": ["The cut leaves half of one plane on each side, and a face that ends in a whole plane can have very different values.", "The cut breaks 1.5 C–N (1.45 to 1.47 Å), 0.8 Co–O (2.19 Å), 0.8 C–H (1.08 Å) and 0.8 C–O (1.26 Å) bonds per nm², for the two new faces together.", "The slab's two sides differ, so its energy and stress are their means, and any pair of numbers is in the order of the terminations.", "The slab is bare and stoichiometric. A learned potential (PET-OMat) chose its cut.", "The remaining notes are on the crystal's structure and ground state.", "Without a U, the gap in r²SCAN+rVV10 of a compound with moments on an open d shell can be several times too narrow.", "r²SCAN+rVV10 can choose the wrong magnetic order, or give one to a crystal that really has none."], "caution": "Some of these results are doubtful; see the notes after them.", "values": {"mean_surface_energy_J_per_m2": null, "ionisation_energy_eV": null, "electron_affinity_eV": null}, "structure": {"cell": {"a": 21.456, "b": 6.297, "c": 10.77, "beta": 104.29}, "sites": [["Co", "2a", 0, -0.0039, 0], ["C", "4c", 0.0176, 0.4742, 0.4536], ["C", "4c", 0.0172, 0.8545, 0.4534], ["C", "4c", 0.0353, 0.6638, 0.4061], ["C", "4c", 0.0377, 0.3728, 0.1568], ["C", "4c", 0.0724, 0.6744, 0.3041], ["C", "4c", 0.0821, 0.812, 0.9138], ["C", "4c", 0.1228, 0.1754, 0.1966], ["C", "4c", 0.1363, 0.3463, 0.2769], ["C", "4c", 0.1257, 0.6956, 0.8493], ["C", "4c", 0.1385, 0.7858, 0.7404], ["C", "4c", 0.1521, 0.4997, 0.8933], ["C", "4c", 0.1775, 0.6786, 0.6767], ["C", "4c", 0.191, 0.3984, 0.8259], ["C", "4c", 0.2046, 0.4823, 0.7164], ["O", "4c", 0.055, 0.9787, 0.8616], ["O", "4c", 0.0705, 0.7393, 0.0149], ["O", "4c", 0.1676, 0.9557, 0.5331], ["O", "4c", 0.2047, 0.1151, 0.9659], ["O", "4c", 0.2204, 0.6771, 0.5], ["O", "4c", 0.241, 0.6156, 0.1791], ["N", "4c", 0.0609, 0.1939, 0.122], ["N", "4c", 0.0818, 0.4704, 0.2493], ["N", "4c", 0.1896, 0.7784, 0.5621], ["N", "4c", 0.2204, 0.1948, 0.8745], ["H", "4c", 0.0094, 0.4375, 0.8847], ["H", "4c", 0.0312, 0.3249, 0.4178], ["H", "4c", 0.0304, 1.0027, 0.4157], ["H", "4c", 0.0469, 0.7768, 0.2263], ["H", "4c", 0.1196, 0.7466, 0.3404], ["H", "4c", 0.1175, 0.9372, 0.706], ["H", "4c", 0.1527, 0.0419, 0.1866], ["H", "4c", 0.1433, 0.4286, 0.9789], ["H", "4c", 0.1783, 0.3925, 0.3492], ["H", "4c", 0.2344, 0.399, 0.6646]], "relaxed_in": "r²SCAN+rVV10", "starting_structure": "a measured one from the Crystallography Open Database", "slab": {"atoms": 207, "thickness_A": 16.2, "surface_cell": {"a": 11.18, "b": 12.48, "gamma": 69.7}}}, "ground_state": {"method": "r²SCAN+rVV10", "program": "dft", "energy_above_hull_meV_per_atom": 407, "magnetic_order": "ferromagnetic", "kind_of_order_is_decided_in_this_method": false}, "notes_on_the_results": {"notes": ["As cut, the slab has an electric field inside, from a polar cut or from charge that passes between its sides, and it wasn't relaxed. Another termination of this face needn't have one. Such a field tilts a slab's levels, and makes its energy depend on its thickness. So its figures are unreliable, and none is given as a value.", "The remaining notes are on the crystal's structure and ground state.", "Its volume ends 8% smaller than in the measured structure from which it began. The calculation leaves out thermal and zero-point expansion.", "The magnetic order is undecided, since the lowest states are too close to rank with confidence."], "on_the_method": {"known_error": "None applies, since it gives no value."}}, "run_times": {"this_property": ["The learned potential PET-OMat, first guess at the structure, which DFT may not use (69 atoms): 40 s on 4 vCPUs (AMD EPYC).", "The learned potential PET-OMat, screening and relaxations of candidate slabs, 6 runs: from 9 s (at most 96 atoms) to 19 min (at most 200 atoms, 6 faces) on 16 vCPUs, summing to 48 min.", "r²SCAN+rVV10 single point, 10 runs (spin-polarised): from 54 s (138 atoms, 3 k-points, cell with vacuum) to 44 min (207 atoms, 25 k-points, cell with vacuum) on 16 vCPUs, summing to 2.1 h.", "r²SCAN+rVV10 relaxation in a fixed cell, 2 runs (8 k-points, spin-polarised, cell with vacuum): 5.7 min (138 atoms, 10 steps) and 19 min (207 atoms, 8 steps) on 16 vCPUs.", "r²SCAN+rVV10 single point with band energies, 3 runs (spin-polarised): from 28 s (69 atoms, 12 k-points, bands at 1 k-point) to 7.2 min (207 atoms, 10 k-points, bands at 9 k-points, cell with vacuum) on 16 vCPUs (AMD EPYC), summing to 8.5 min.", "HSE06 single point with band energies (69 atoms, 12 k-points, bands at 2 k-points, spin-polarised): 95 s on 32 vCPUs (AMD EPYC).", "HSE06 single point (138 atoms, 3 k-points, spin-polarised, cell with vacuum): 7.3 min on 16 vCPUs (AMD EPYC).", "Together these used 59 vCPU-hours.", "These runs were for 3 cuts of its faces together."]}}